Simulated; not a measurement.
{"formula": "Rb2CdZn3F12", "space_group": "R-3m", "property": "band gap", "method": {"name": "HSE06, without phonons or spin–orbit coupling", "program": "dft", "known_error": "In our tests HSE06 and r²SCAN disagreed on which magnets are half-metals, as on Co₂MnSi and Co₂FeSi, and we have no test of one spin's gap against measurement."}, "notes": ["HSE06 exaggerates a metal's splitting of the spins, and can make a half-metal of one that really has no such gap, or no moments.", "The calculation keeps the crystal's symmetry, so it could miss a gap that needs orbitals or charges to order, or atoms to pair.", "The remaining notes are on the crystal's structure and ground state.", "Without a U, r²SCAN can turn an insulating oxide or halide with moments into a metal.", "r²SCAN can give a metal moments that are too large, or that the real one lacks, and can choose the wrong order."], "structure": {"cell": {"a": 7.389, "c": 17.641}, "sites": [["Rb", "6c", 0, 0, 0.3838], ["Cd", "3a", 0, 0, 0], ["Zn", "9d", 0.5, 0, 0.5], ["F", "18h", 0.1299, 0.8701, 0.174], ["F", "18h", 0.1535, 0.8465, 0.9422]], "relaxed_in": "r²SCAN", "starting_structure": "a calculated one from the Alexandria database"}, "values": {"band_gap_eV": 0.0, "gap_of_one_spin_eV": 7.1, "sizes_of_the_largest_moments_within_atomic_spheres_μB": {"Zn": 0.19, "F": 0.13}}, "ground_state": {"method": "r²SCAN", "program": "dft", "energy_above_hull_meV_per_atom": 19, "band_gap_eV": 0.0, "magnetic_order": "ferromagnetic"}, "notes_on_the_results": {"notes": ["It is a half-metal in HSE06: the majority spin has a gap of 7.10 eV, with the Fermi level about 0.9 eV above the gap's lower edge.", "In r²SCAN it is a half-metal too.", "The remaining notes are on the crystal's structure and ground state.", "The ground state's Fermi level lies about 0.6 eV below a gap of about 4.7 eV, with 2 holes between them for every 18 atoms."]}, "run_times": {"this_property": ["HSE06 single point with band energies (18 atoms, 4×4×4 k-mesh, bands at 4 k-points, spin-polarised): 99 s on 16 vCPUs (Intel Xeon)."]}}